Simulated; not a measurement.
{"material": "amorphous SiO₂/largely crystalline HfO₂ with an oxide layer of 75% Ti and 25% Ge", "family": "dipole layers between amorphous silica and largely crystalline hafnia", "design": {"dopant": "Ti", "codopant": "Ge", "share": 25}, "added_cations_1e14_per_cm2": {"Ge": 1.81, "Ti": 5.44}, "method": "Learned potentials made this structure. NEP89 quenched the two films, and PET-MAD relaxed them, and then, with every mass set to 25 u, melted the middle of the stack at 5000 K, held it at 3200 K for 4.5 ps, cooled it to 1400 K in 9 ps and then to 100 K, and relaxed it. r²SCAN at 500 eV (PAW, Γ point, dipole correction) then relaxed it for up to 12 steps, towards 0.12 eV/Å. Atoms tagged 0 stayed where the potentials put them, and those tagged 2 moved as one body. The undoped stacks' and crystalline oxides' values were calculated beforehand in the DFT code, with the same PAW files. A threshold shift is the vacuum step of a blank, which is the same stack with a layer of HfO₂, less this stack's.", "check_against_measurements": "This method missed its check: for six elements, differences between mean shifts were 0.32 V off, where 0.25 was allowed and predicting no change gives 0.44. That supports a large change's direction, and not its size. The other quantities are unchecked. No measured shift was compared for Ge. Measured with Ti alone, in other stacks: about +0.25 V for 1 nm of its oxide (Maeng et al., Applied Physics Letters 96, 082905, 2010).", "limits": "There is no silicon channel, gate metal or fixed charge, and the layer was put at the interface by hand. The potentials have no explicit long-range electrostatics. PET-MAD's energies favour large dipoles more than r²SCAN's do, so it probably exaggerates differences between layers. The slab's free faces can set its gap. The melt's height is fixed by an assumed volume for each oxide, which the added thickness mostly repeats.", "note": "This is one small glass. Its step scatters from glass to glass by 0.6 to 1.2 V, depending on the layer, so only the mean of many is a prediction. A state's shares are as the DFT code divides it among the atoms, and another division would give other shares.", "zero_of_the_shifts": "The blank only adds HfO₂ to HfO₂, which should shift nothing, yet its vacuum step lies 0.26 ± 0.05 V from that of the stack with no layer, for an unknown cause. So the zero of these shifts is unsure by about that much, and those from the blank were mostly more negative than the measured ones. This layer's mean shift is negative from the blank and positive from the stack with no layer, so the calculation doesn't show which way it moves a threshold.", "threshold_shift_of_all_cells_V": {"mean": -0.078, "standard_error": 0.054, "cells": 124, "mean_from_the_stack_with_no_layer": 0.187}, "left_out_of_the_mean_because": "the gap was under 0.2 eV", "r2SCAN": {"vacuum_step_hafnia_less_silica_eV": -3.581, "slab_gap_eV": 0.027, "highest_filled_state_shares": {"O": 0.96, "Si": 0.04, "Hf": 0.0, "Ge": 0.0, "Ti": 0.0}, "lowest_empty_state_shares": {"O": 0.19, "Si": 0.0, "Hf": 0.06, "Ge": 0.0, "Ti": 0.74}, "threshold_shift_V": 1.992, "largest_force_left_eV_per_angstrom": 0.424, "dopants": {"Ge": {"effective_coordination_number": 4.02, "oxygen_bond_angstrom": 1.764, "share_of_its_oxygens_on_Si": 0.25, "share_of_its_oxygens_on_Hf": 0.62}, "Ti": {"effective_coordination_number": 4.12, "oxygen_bond_angstrom": 1.851, "share_of_its_oxygens_on_Si": 0.23, "share_of_its_oxygens_on_Hf": 0.59}}, "Si_O_Si_bridges": 44, "oxygens_on_one_Si": 8, "O_O_bonds": 0}, "structure_from_the_learned_potentials": {"cell_angstrom": [10.5, 10.5, 29.0], "elements": "O Si O O Si O O O O O O O Si Si O O Si Si O O Si O O O O O O Si Si O Si Si O Si Si Si O Si O O O Si Si O O O O O Si Si O O Si Si O O O O O O Si O O O O Si O O O O Si O O O O Hf O O Hf O O O O O O O Hf O O O O O O Hf O O O O Hf O O O Hf Hf O O Hf Hf O O O O O O O O Hf O Hf O Hf Hf O Hf O Hf O Hf O Hf Hf O Hf O O Hf O Hf Hf O O Hf O Hf O Ge O O Ti Ge O O Ti O O O O O O O O Ti Ti Ti Ti O O O", "tags": "111010100010011100000100100111111011000101011111000100100001010010110010122222112211112221212122112212111122211111121222122221212111212122211211111111111111111111111111", "positions_angstrom": [[3.582, 4.39, 12.845], [1.193, 7.661, 13.363], [10.254, 2.126, 10.66], [10.174, 3.996, 5.224], [6.267, 1.719, 11.806], [6.128, 1.006, 5.701], [5.752, 0.352, 12.501], [4.032, 7.667, 8.325], [0.287, 7.834, 7.539], [8.171, 8.088, 7.889], [3.635, 9.518, 13.253], [9.475, 1.37, 5.615], [5.433, 10.312, 6.596], [3.248, 3.436, 9.345], [10.079, 8.596, 9.842], [1.366, 0.089, 10.529], [9.619, 8.668, 8.289], [2.504, 10.096, 6.857], [2.319, 4.42, 5.602], [2.261, 8.677, 6.055], [0.765, 8.012, 5.995], [6.823, 6.993, 9.903], [1.303, 0.606, 6.484], [10.314, 9.224, 5.384], [5.397, 8.304, 11.738], [5.412, 8.695, 6.278], [7.575, 3.194, 5.525], [2.915, 5.469, 13.8], [4.681, 9.708, 12.037], [3.151, 1.792, 9.221], [6.375, 7.068, 11.421], [8.92, 1.26, 10.847], [10.068, 4.5, 9.883], [4.936, 7.294, 7.021], [4.852, 4.305, 11.833], [0.438, 3.569, 10.828], [6.409, 2.52, 7.828], [6.594, 1.3, 8.889], [6.242, 6.45, 7.468], [1.926, 3.734, 10.25], [8.523, 5.543, 8.447], [0.219, 9.55, 10.986], [10.264, 0.127, 6.268], [8.121, 1.092, 9.441], [4.436, 3.984, 10.313], [1.748, 8.278, 14.784], [5.677, 3.061, 12.466], [5.672, 5.688, 11.908], [9.132, 2.937, 5.932], [0.816, 5.0, 5.856], [6.099, 10.469, 8.079], [2.368, 6.659, 12.854], [6.217, 2.586, 6.203], [9.75, 4.507, 8.321], [10.35, 6.839, 13.715], [9.269, 3.171, 7.536], [0.504, 5.069, 7.454], [4.152, 6.164, 6.144], [0.719, 6.55, 5.291], [3.908, 10.218, 10.726], [3.755, 4.588, 6.375], [3.692, 5.899, 15.155], [2.544, 9.824, 8.449], [3.454, 4.271, 7.938], [0.824, 8.711, 12.218], [7.463, 6.754, 8.461], [5.804, 1.638, 10.251], [7.874, 1.884, 11.917], [3.888, 0.28, 6.455], [4.923, 3.544, 5.876], [2.768, 0.269, 9.728], [9.679, 10.195, 7.731], [6.528, 2.333, 17.995], [2.68, 2.486, 21.756], [10.454, 2.478, 21.951], [4.084, 7.728, 22.246], [2.712, 0.73, 23.707], [7.964, 0.73, 23.708], [7.929, 2.876, 16.407], [9.156, 3.808, 15.171], [10.448, 5.975, 21.956], [7.958, 4.229, 23.722], [8.931, 7.798, 19.987], [6.58, 4.206, 19.772], [9.429, 10.378, 11.506], [6.749, 7.378, 17.053], [9.331, 4.225, 22.247], [2.708, 4.227, 23.717], [0.273, 0.723, 23.766], [0.867, 2.224, 14.553], [2.671, 5.972, 21.759], [3.246, 4.589, 17.619], [7.921, 5.973, 21.761], [7.15, 6.182, 19.774], [7.931, 2.489, 21.761], [10.455, 9.473, 21.948], [6.288, 8.033, 19.681], [9.483, 7.505, 16.92], [1.422, 2.478, 23.339], [7.961, 7.726, 23.712], [7.548, 1.139, 15.646], [5.519, 7.733, 23.776], [4.894, 7.953, 17.719], [10.37, 0.689, 18.524], [0.658, 6.58, 19.209], [9.271, 3.993, 20.138], [4.084, 4.229, 22.246], [6.673, 2.481, 23.344], [5.2, 9.477, 21.955], [10.188, 0.252, 16.386], [9.084, 0.801, 20.121], [9.122, 2.399, 17.993], [2.883, 7.044, 17.618], [3.91, 4.151, 20.08], [6.482, 9.872, 17.69], [0.269, 7.726, 23.771], [5.238, 4.052, 18.186], [5.524, 0.729, 23.769], [9.336, 7.724, 22.244], [5.517, 4.229, 23.775], [7.563, 9.559, 19.697], [4.09, 0.731, 22.243], [2.709, 7.726, 23.714], [6.668, 5.978, 23.347], [5.205, 2.482, 21.954], [7.846, 2.549, 19.692], [5.197, 5.981, 21.96], [2.556, 9.588, 19.71], [2.678, 9.476, 21.758], [2.867, 5.881, 19.475], [8.169, 9.906, 16.281], [8.541, 5.647, 18.403], [1.421, 9.473, 23.339], [3.841, 0.755, 20.135], [7.93, 9.476, 21.759], [2.536, 2.503, 19.53], [0.267, 4.225, 23.773], [9.341, 0.725, 22.241], [6.671, 9.478, 23.341], [1.418, 4.197, 19.626], [4.031, 2.331, 18.12], [1.417, 5.973, 23.343], [6.528, 0.78, 20.008], [5.193, 0.752, 18.516], [0.611, 4.947, 17.118], [10.077, 7.913, 18.53], [7.76, 7.293, 12.22], [6.727, 4.534, 16.754], [0.166, 3.832, 14.166], [3.265, 9.191, 14.911], [8.947, 9.628, 18.222], [5.128, 6.055, 18.721], [8.605, 7.397, 13.768], [4.542, 8.507, 15.834], [0.829, 9.196, 18.683], [1.345, 0.85, 19.91], [7.868, 6.166, 14.812], [0.247, 3.996, 12.381], [3.884, 9.675, 18.212], [1.617, 4.882, 14.675], [1.385, 1.878, 17.63], [7.962, 6.237, 16.61], [1.242, 1.148, 15.938], [10.406, 4.902, 18.77], [2.36, 5.637, 16.49], [8.294, 8.965, 14.613], [2.726, 0.2, 15.639], [3.468, 7.754, 20.1]]}, "structure_after_r2SCAN": {"cell_angstrom": [10.5, 10.5, 29.0], "elements": "O Si O O Si O O O O O O O Si Si O O Si Si O O Si O O O O O O Si Si O Si Si O Si Si Si O Si O O O Si Si O O O O O Si Si O O Si Si O O O O O O Si O O O O Si O O O O Si O O O O Hf O O Hf O O O O O O O Hf O O O O O O Hf O O O O Hf O O O Hf Hf O O Hf Hf O O O O O O O O Hf O Hf O Hf Hf O Hf O Hf O Hf O Hf Hf O Hf O O Hf O Hf Hf O O Hf O Hf O Ge O O Ti Ge O O Ti O O O O O O O O Ti Ti Ti Ti O O O", "tags": "111010100010011100000100100111111011000101011111000100100001010010110010122222112211112221212122112212111122211111121222122221212111212122211211111111111111111111111111", "positions_angstrom": [[3.502, 4.388, 12.941], [1.251, 7.799, 13.188], [10.132, 2.18, 10.836], [10.174, 3.996, 5.224], [6.18, 1.756, 11.798], [6.128, 1.006, 5.701], [5.621, 0.418, 12.512], [4.032, 7.667, 8.325], [0.287, 7.834, 7.539], [8.171, 8.088, 7.889], [3.614, 9.522, 13.29], [9.475, 1.37, 5.615], [5.433, 10.312, 6.596], [3.209, 3.44, 9.315], [10.071, 8.615, 9.847], [1.215, 0.279, 10.331], [9.619, 8.668, 8.289], [2.504, 10.096, 6.857], [2.319, 4.42, 5.602], [2.261, 8.677, 6.055], [0.765, 8.012, 5.995], [6.916, 6.97, 9.97], [1.303, 0.606, 6.484], [10.314, 9.224, 5.384], [5.281, 8.41, 11.565], [5.412, 8.695, 6.278], [7.575, 3.194, 5.525], [2.841, 5.532, 13.834], [4.57, 9.776, 12.012], [3.164, 1.816, 9.118], [6.224, 7.118, 11.395], [8.849, 1.242, 10.926], [10.048, 4.498, 9.891], [4.936, 7.294, 7.021], [4.731, 4.34, 11.853], [0.402, 3.574, 10.848], [6.409, 2.52, 7.828], [6.594, 1.3, 8.889], [6.242, 6.45, 7.468], [1.871, 3.642, 10.23], [8.523, 5.543, 8.447], [0.232, 9.641, 10.904], [10.264, 0.127, 6.268], [8.102, 1.085, 9.493], [4.332, 3.99, 10.349], [1.634, 8.366, 14.698], [5.633, 3.129, 12.448], [5.452, 5.778, 11.887], [9.132, 2.937, 5.932], [0.816, 5.0, 5.856], [6.099, 10.469, 8.079], [2.436, 6.744, 12.849], [6.217, 2.586, 6.203], [9.75, 4.507, 8.321], [10.338, 7.037, 13.291], [9.269, 3.171, 7.536], [0.504, 5.069, 7.454], [4.152, 6.164, 6.144], [0.719, 6.55, 5.291], [3.714, 10.35, 10.798], [3.755, 4.588, 6.375], [3.615, 5.962, 15.208], [2.544, 9.824, 8.449], [3.454, 4.271, 7.938], [1.094, 8.908, 12.057], [7.463, 6.754, 8.461], [5.773, 1.657, 10.236], [7.784, 1.826, 11.993], [3.888, 0.28, 6.455], [4.923, 3.544, 5.876], [2.692, 0.347, 9.663], [9.679, 10.195, 7.731], [6.426, 2.512, 18.058], [2.476, 2.73, 21.854], [10.251, 2.722, 22.049], [3.881, 7.971, 22.344], [2.509, 0.973, 23.805], [7.76, 0.974, 23.806], [7.851, 2.868, 16.422], [9.119, 3.561, 15.1], [10.244, 6.218, 22.053], [7.754, 4.472, 23.82], [8.819, 8.016, 20.086], [6.357, 4.387, 19.821], [9.423, 10.36, 11.544], [6.757, 7.935, 16.619], [9.127, 4.469, 22.345], [2.504, 4.47, 23.815], [0.07, 0.967, 23.864], [1.014, 2.317, 14.561], [2.468, 6.216, 21.857], [3.131, 4.834, 17.74], [7.718, 6.216, 21.859], [7.088, 6.31, 19.84], [7.727, 2.732, 21.859], [10.251, 9.716, 22.046], [6.225, 8.151, 19.831], [9.32, 7.857, 17.048], [1.218, 2.721, 23.437], [7.757, 7.969, 23.81], [7.463, 1.036, 15.939], [5.316, 7.976, 23.874], [4.914, 8.23, 17.706], [10.236, 0.918, 18.584], [0.457, 6.682, 19.28], [8.951, 4.358, 20.25], [3.88, 4.473, 22.344], [6.469, 2.724, 23.441], [4.997, 9.721, 22.053], [10.176, 0.398, 16.504], [8.942, 1.076, 20.218], [9.06, 2.745, 18.102], [2.72, 7.236, 17.716], [3.699, 4.481, 20.165], [6.245, 9.955, 17.923], [0.066, 7.97, 23.869], [5.16, 4.291, 18.154], [5.32, 0.973, 23.867], [9.132, 7.967, 22.342], [5.313, 4.472, 23.873], [7.4, 9.766, 19.795], [3.886, 0.974, 22.341], [2.505, 7.969, 23.812], [6.464, 6.222, 23.445], [5.002, 2.725, 22.052], [7.689, 2.769, 19.772], [4.994, 6.224, 22.058], [2.421, 9.782, 19.79], [2.475, 9.72, 21.856], [2.508, 6.094, 19.539], [8.051, 9.69, 16.381], [8.372, 5.892, 18.35], [1.217, 9.717, 23.437], [3.692, 0.975, 20.228], [7.727, 9.72, 21.857], [2.4, 2.731, 19.578], [0.063, 4.468, 23.871], [9.137, 0.969, 22.339], [6.467, 9.721, 23.439], [1.177, 4.329, 19.666], [3.931, 2.573, 18.218], [1.213, 6.216, 23.441], [6.377, 1.005, 20.115], [5.041, 0.966, 18.631], [0.516, 5.188, 17.113], [9.972, 8.056, 18.657], [7.432, 7.317, 12.474], [6.674, 4.631, 16.659], [0.16, 3.834, 14.171], [3.121, 9.3, 14.914], [8.749, 9.96, 18.333], [5.419, 6.305, 18.406], [8.655, 7.512, 13.742], [4.363, 8.616, 15.88], [0.651, 9.378, 18.864], [1.214, 1.065, 19.971], [8.338, 6.191, 14.991], [0.307, 4.064, 12.404], [3.748, 9.854, 18.313], [1.482, 5.068, 14.688], [1.317, 2.074, 17.704], [7.707, 6.386, 16.611], [1.19, 1.282, 16.027], [10.18, 4.953, 18.686], [2.27, 5.856, 16.534], [8.519, 9.08, 14.583], [2.644, 0.279, 15.717], [3.281, 7.926, 20.203]]}, "run_times": ["melt and quench of 2 cells with the learned potential PET-MAD, 64 runs (168 atoms): 2,078 to 5,121 s each on 4 vCPUs (AMD EPYC, Intel Xeon).", "r²SCAN relaxation, 128 runs (168 atoms): 101 to 669 s each on 16 vCPUs (AMD EPYC, Intel Xeon).", "HSE06 single point, 4 runs (168 atoms): 376 to 597 s each on 16 vCPUs (AMD EPYC)."]}